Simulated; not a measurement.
{"fragment": "cyclo[C(CHCH)CHCHCHCHCH]", "formula": "C8H7", "face": "Ru(10-15)", "about": "Part of a network of reactions for the thermal atomic layer deposition of Ru on itself. The slab was cut from the crystal at rev-vdW-DF2's lattice (a = 2.711, c = 4.276 Å), and is 7.2 Å thick, with its lowest 50% of atoms held. It has narrow (0001) terraces, between steps of both close-packed sorts. In rev-vdW-DF2's tests of this slab with Cl, CO and an adatom, a finer k-mesh than the energies' moved an energy of adsorption by up to 0.01 eV (0.6%), a wider cell (where the site was the same) by 0.01 eV (0.6%), and more held layers by 0.13 eV (7.0%), where the percentages are of those energies' mean size.", "method": "Plane-wave PAW DFT. rev-vdW-DF2 made the structures and vibrations, from starts that learned potentials proposed, and r²SCAN+rVV10, optB88-vdW and RPBE are single points on those structures. optB88-vdW is close kin to rev-vdW-DF2, so their agreement shows little, and RPBE has no dispersion, so it binds large fragments too weakly. A star marks what is adsorbed. Each fragment is alone in its cell on a clean face, where a film that grows is crowded and rough. Energies are electronic, with no zero-point energy unless they say so. The slab is Ru80, with its lowest 40 atoms held, in a cell of 1.35 nm² by 22.5 Å, with a dipole correction. Its k-mesh is 2×2 shifted for structures and 3×3 for energies, which are extrapolated from a Gaussian smearing of 0.2 eV. Each energy had a search for lower electronic states. rev-vdW-DF2's also tested for a magnet, and the other methods have spin only where it found one. Free molecules and solids were relaxed in rev-vdW-DF2 too, in cells and meshes of their own, and each method has one cutoff for them and the slab. Atoms count as bonded within 1.22 times the sum of their covalent radii plus 0.1 Å, and hollows of different stacking aren't told apart. Wavenumbers are with the slab held still, so by the reduced mass the stretch of a bond to one of its atoms is too low, by up to about half where that atom is much the lighter.", "search": "The learned potential PET-MAD relaxed 112 starts, which were made by docking it at random sites. It then tried 96 changes to the lowest. Another learned potential relaxed 144 more starts. DFT relaxed 5 of the proposed structures.", "known_errors": ["Against 9 binding energies of H, O and small molecules on Ru, Rh and Ir, derived from measurements, the mean absolute error was 0.33 eV (29% of the mean size) in rev-vdW-DF2, 0.49 (43%) in r²SCAN+rVV10, 0.33 (29%) in optB88-vdW and 0.29 (25%) in RPBE. In rev-vdW-DF2, all of them were too strong. RPBE's error is mostly that of NH₃ and two alkanes, which it binds too weakly or not at all. In rev-vdW-DF2, 7 differences between them of over 0.2 eV (0.61 on average) were 25% off, and 100% had the right sign. So rev-vdW-DF2 missed our pass mark (0.2 eV and 25%, with differences under 50% off and 85% right in sign). Trends between faces are barely tested. No measured case had a halogen, a precursor or a large ligand, or was on Mo or a compound.", "A random 75 early fragments were searched again, about three times as hard and from another seed. In rev-vdW-DF2 that found a state over 0.1 eV lower (3% of a mean formation energy) in 6 of them, by at most 0.8 eV. The larger ones among them had had about 50 to 65 starts on PET-MAD, where later ones have 112."], "first_starts_that_became_something_else_on_PET-MAD": {"cyclo[C(CHCH)CHCHCCHCH]* + H*": 4, "cyclo[C(CHCH)CCHCHCHCH]* + H*": 4, "cyclo[C(CHCH)CHCCHCHCH]* + H*": 3, "cyclo[C(CCH)CHCHCHCHCH]* + H*": 2, "others": 3}, "formation_energy_eV": {"reaction": "8 CH4(g) → cyclo[C(CHCH)CHCHCHCHCH]* + 12.5 H2(g)", "rev-vdW-DF2": 5.49, "r²SCAN+rVV10": 6.26, "optB88-vdW": 5.72, "RPBE": 8.62, "range": "3.13 eV, 48% of their mean size (0.77 eV without RPBE)", "signs": "agree"}, "in_rev-vdW-DF2": {"bonded": "C to 3 Ru; C to 1 Ru (×6)", "bonds_to_the_slab_Å": {"C1–Ru(s)": [2.07, 2.21, 2.32], "C3–Ru(s)": [2.17], "C6–Ru(s)": [2.15], "C8–Ru(s)": [2.45], "C10–Ru(s)": [2.22], "C12–Ru(s)": [2.35], "C14–Ru(s)": [2.16]}, "own_bonds_Å": {"C1–C3": 1.44, "C3–C5": 1.45, "C5–C6": 1.45, "C6–C8": 1.45, "C8–C10": 1.42, "C10–C12": 1.46, "C5–C14": 1.45, "C12–C14": 1.44}, "bader_charge_e": -0.82, "bader_charges_e": {"C1": -0.38, "C3": -0.12, "C5": -0.05, "C6": -0.11, "C8": -0.1, "C10": -0.1, "C12": -0.13, "C14": -0.12}, "work_function_eV": {"clean": 4.87, "with_it": 4.24}, "d_band_centre_of_the_bonded_atoms_when_clean_eV": -1.45, "largest_move_of_a_slab_atom_Å": 0.13, "wavenumbers_cm-1": "92 116 172 273 296 303 348 430 448 468 476 494 555 585 630 698 740 755 762 792 822 835 857 908 954 971 1036 1085 1108 1142 1174 1243 1315 1332 1352 1375 1403 1425 2566 2996 2997 3000 3038 3049 3070", "poses_and_their_eV_above_it_on_the_structures_mesh": [["C to 3 Ru; C to 1 Ru (×6)", 0.0], ["C to 2 Ru (×2); C to 1 Ru (×5)", 0.24], ["C to 2 Ru; C to 1 Ru (×6)", 0.24], ["C to 3 Ru; C to 1 Ru (×5)", 0.25], ["C to 2 Ru (×2); C to 1 Ru (×6)", 0.25]], "structure_Å": "C1 0.00 0.00 1.22; H2 -0.34 0.93 1.78; C3 -0.31 -1.21 1.95; H4 -1.03 -1.15 2.78; C5 0.33 -2.50 1.75; C6 1.70 -2.62 1.30; H7 2.37 -1.77 1.49; C8 2.30 -3.94 1.23; H9 3.39 -4.00 1.21; C10 1.57 -5.12 1.52; H11 2.12 -6.02 1.82; C12 0.16 -5.00 1.91; H13 -0.30 -5.85 2.43; C14 -0.41 -3.70 2.10; H15 -1.33 -3.59 2.68; Ru(s) 0.81 0.21 -0.67; Ru(s) -1.45 1.36 0.02; Ru(s) -1.25 -1.36 0.00; Ru(s) 1.13 -2.49 -0.76; Ru(s) 1.42 -5.18 -0.70; Ru(s) -0.95 -4.10 0.05"}, "run_times": ["a search for a fragment's poses with the learned potential PET-MAD (95 atoms): 871 s on 16 vCPUs (Intel Xeon).", "relaxations with a learned potential, and not DFT (95 atoms): 23 s on one shared H100.", "rev-vdW-DF2 relaxation of a slab, 6 runs (80 to 95 atoms): 45 to 374 s each on 16 vCPUs (AMD EPYC, Intel Xeon).", "rev-vdW-DF2 single point on a slab, with a search for lower electronic states, 3 runs (80 to 95 atoms): 29 to 1,523 s each on 16 vCPUs (AMD EPYC, Intel Xeon).", "r²SCAN+rVV10 single point on a slab, with a search for lower electronic states, 2 runs (80 to 95 atoms): 156 to 206 s each on 16 vCPUs (AMD EPYC).", "optB88-vdW single point on a slab, with a search for lower electronic states, 2 runs (80 to 95 atoms): 54 to 189 s each on 16 vCPUs (AMD EPYC, Intel Xeon).", "RPBE single point on a slab, with a search for lower electronic states, 2 runs (80 to 95 atoms): 37 to 58 s each on 16 vCPUs (AMD EPYC).", "rev-vdW-DF2 force constants of an adsorbate by finite differences in the DFT code, 3 runs (95 atoms): 797 to 2,708 s each on 16 vCPUs (AMD EPYC, Intel Xeon)."]}